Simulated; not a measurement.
{"formula": "RuAsP", "space_group": "P2/m", "property": "effective masses", "method": {"name": "r²SCAN without spin–orbit coupling or phonons, as the bare bands' conductivity masses, averaged over each edge's carriers at 300 K", "program": "The DFT code and BoltzTraP2 26.3.1", "known_error": "We have no test on the edges of a gap that may lie between d levels, whose masses depend strongly on the functional."}, "notes": ["A carrier's mass is the harmonic mean over directions.", "The distance to the next band is the least at one k-point, among the states within 0.1 eV of the edge.", "Coordinates of k are in the reciprocal axes of the conventional cell."], "caution": "Some of these results are doubtful; see the notes after them.", "structure": {"cell": {"a": 5.278, "b": 2.952, "c": 6.059, "beta": 91.67}, "sites": [["Ru", "1a", 0, 0, 0], ["Ru", "1h", 0.5, 0.5, 0.5], ["As", "2m", 0.1709, 0, 0.6347], ["P", "2n", 0.3358, 0.5, 0.1261]], "relaxed_in": "r²SCAN", "starting_structure": "a calculated one from the Materials Project"}, "values": {"electron_mass_mₑ": 0.72, "electron_masses_by_direction_mₑ": {"at 12° from the normal to the bc plane": 0.44, "along b": 0.73, "at 12° from c": 2.0}, "electron_density_of_states_mass_mₑ": 1.4, "effective_density_of_conduction_states_at_300_K_per_cm3": 4.2e+19, "conduction_bottom_at": "near k = (0, 0.23, 0)", "distance_to_the_next_conduction_band_eV": 0.36, "hole_mass_mₑ": 0.27, "hole_masses_by_direction_mₑ": {"at 5° from [10−1]": 0.18, "along b": 0.29, "at 3° from [101]": 0.49}, "hole_density_of_states_mass_mₑ": 0.45, "effective_density_of_valence_states_at_300_K_per_cm3": 7.5e+18, "valence_top_at": "near k = (0.5, 0.14, −0.49)", "distance_to_the_next_valence_band_eV": 0.4}, "ground_state": {"method": "r²SCAN", "program": "dft", "energy_above_hull_meV_per_atom": 40, "magnetic_order": "none"}, "notes_on_the_results": {"notes": ["The gap of these bands, 0.31 eV, is well under HSE06's with spin–orbit coupling, 0.69, but HSE06 can overstate the gaps of such compounds, so either may be the nearer.", "The remaining notes are on the crystal's structure and ground state.", "Another structure of this formula, one from OQMD in space group Pmn2_1, lies 34 meV per atom below the crystal.", "In r²SCAN, a gap as narrow as this crystal's is often half the real one, or less."]}, "run_times": {"this_property": ["r²SCAN single point with band energies, 6 runs (6 atoms, 240 k-points): from 9 s (bands at 2 k-points) to 15 s (bands at 320 k-points) on 4 vCPUs (AMD EPYC), summing to 76 s.", "BoltzTraP2, band interpolation and Boltzmann transport (6 atoms, 4 bands, 673 irreducible k-points): 14 s on 4 vCPUs (AMD EPYC).", "Together these used 6.0 vCPU-minutes."]}}